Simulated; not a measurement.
{"formula": "Zn2(SO3)(SO4)", "space_group": "P-1", "property": "orbital make-up of the electronic states", "method": {"name": "r²SCAN, with Löwdin's projections of the states", "program": "our DFT code", "known_error": "In our tests on 61 crystals, our DFT code and VASP agreed within 0.05 eV on a centre and 1 point on a share nine times in ten, but another choice of orbitals often changes a share by 10 to 60% of itself, and typically moves a centre by 0.1 eV, or by 0.3 for an early metal's d and 0.7 for a metal's p."}, "notes": ["Our DFT code projects the states on free atoms' orbitals, made orthogonal by Löwdin's method, and our own script averages over energy, so counts and shares are approximate.", "A shell's centre is the mean energy of the middle 80% of its filled states, over all its element's atoms, and its marks are the means around their 10% and 90% points. Its count includes its share of the bonds, so a formally empty shell has one too.", "What a shell has below the lowest energy that is counted, as in the 2s bands of N, O and F, is left out, so its count can be short.", "In our tests against measurement (in arXiv:1505.05245 and arXiv:2007.11150), r²SCAN put the d states of Zn and Cd 1.6 to 3.2 eV too high.", "Energies are from the valence-band top, and states are counted down to −12 eV, or −17 for Zn 3d. A shell may have gaps between its marks, so its centre is a mean and needn't be a level. Weight in a distant band can pull a mark far out, and the centre too.", "The shares of the highest filled and the lowest empty state are means over any states that are degenerate with them. Those within 0.3 eV can differ, since a flatter band nearby can outweigh that state.", "The remaining notes are on the crystal's structure and ground state.", "The gap in r²SCAN is typically 20 to 30% too narrow, by our tests."], "caution": "Some of these results are doubtful; see the notes after them.", "values": {"filled_shells": {"Zn 3d": {"electrons_per_atom": 10.0, "centre_eV": -5.03, "lower_mark_eV": -6.4, "upper_mark_eV": -3.3}, "S 3p": {"electrons_per_atom": 1.6, "centre_eV": -6.02, "lower_mark_eV": -8.1, "upper_mark_eV": -1.0}, "O 2p": {"electrons_per_atom": 5.0, "centre_eV": -3.9, "lower_mark_eV": -8.1, "upper_mark_eV": -1.2}}, "shares_within_0.3_eV_of_the_valence_band_top_percent": {"O 2p": 59, "S 3p": 19, "Zn 3d": 3, "the rest": 20}, "shares_within_0.3_eV_of_the_conduction_band_bottom_percent": {"S 3p": 9, "O 2p": 5, "the rest": 85}, "shares_of_the_highest_filled_state_percent": {"O 2p": 59, "S 3p": 19, "Zn 3d": 2, "the rest": 19}, "shares_of_the_lowest_empty_state_percent": {"S 3p": 10, "O 2p": 3, "the rest": 87}}, "structure": {"cell": {"a": 5.606, "b": 5.762, "c": 9.116, "alpha": 75.12, "beta": 73.52, "gamma": 84.88}, "sites": [["Zn", "2i", 0.1187, 0.2476, 0.016], ["Zn", "2i", 0.2245, 0.1015, 0.534], ["S", "2i", 0.0064, 0.5241, 0.6906], ["S", "2i", 0.4826, 0.9539, 0.8113], ["O", "2i", 0.0268, 0.796, 0.5985], ["O", "2i", 0.0813, 0.5339, 0.8433], ["O", "2i", 0.2098, 0.9787, 0.9001], ["O", "2i", 0.2267, 0.3972, 0.6024], ["O", "2i", 0.387, 0.832, 0.2092], ["O", "2i", 0.408, 0.2626, 0.1034], ["O", "2i", 0.4747, 0.9124, 0.6554]], "relaxed_in": "r²SCAN", "starting_structure": "a calculated one from the Alexandria database"}, "ground_state": {"method": "r²SCAN", "program": "our DFT code", "energy_above_hull_meV_per_atom": 99, "magnetic_order": "none"}, "notes_on_the_results": {"notes": ["The rest of the states lies in shells that aren't named, such as most elements' outer s, or in no orbital, as between the atoms. At the conduction-band bottom it is so large that the named shells are a poor description. Most metals' empty p shells aren't projected on, so their neighbours' counts and shares take in part of that weight."]}, "run_times": {"this_property": ["Our DFT code, r²SCAN single point with density of states (22 atoms, 75 k-points, 770-point k-mesh for the density of states): 59 s on 16 vCPUs (AMD EPYC)."]}}